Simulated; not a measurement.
{"formula": "Hf4O", "space_group": "Fdd2", "property": "relaxed structure and formation energy", "method": {"name": "r²SCAN", "program": "dft", "known_error": "On compounds other than oxides and halides in our tests, it missed measured formation enthalpies by 0.06 eV per atom and volumes by 1.6% on average. Its competing phases and elements may have used one too. Put on one zero, their energies agreed within 0.13 meV per atom in nine of ten, but about one magnetic run in fifty ended in another state."}, "notes": ["A learned potential took the relaxation's first steps, and DFT finished it. No distortion of lower symmetry was looked for, except any that an order of spins or orbitals brings, so the crystal may be unstable against one.", "The values with spin–orbit coupling rest on a further run, with no atom moved. All the others leave it out.", "The hull is built from a list of measured and predicted phases of these elements, in the same method. Most of those were relaxed by a learned potential and then loosely by DFT, which in a few left the potential's cell as it was.", "In our tests the cohesive energies of 22 transition metals missed by 0.4 eV per atom on average, and a compound carries its elements' errors in proportion.", "The states at the Fermi level are averaged over about 0.1 eV.", "A label such as Hf1 counts that element's sites, in the structure's order.", "The formation energy is relative to hcp Hf and O₂ molecules."], "caution": "Some of these results are doubtful; see the notes after them.", "structure": {"cell": {"a": 10.141, "b": 11.18, "c": 6.442}, "sites": [["Hf", "16b", 0.1228, 0.1674, 0], ["Hf", "16b", 0.1236, 0.165, 0.5053], ["O", "8a", 0, 0, 0.4972]], "relaxed_in": "r²SCAN", "before_relaxation": {"source": "a calculated one from the Alexandria database", "space_group": "Fdd2", "cell": {"a": 10.181, "b": 11.194, "c": 6.464}, "sites": [["Hf", "16b", 0.1228, 0.167, 0], ["Hf", "16b", 0.1236, 0.1652, 0.5046], ["O", "8a", 0, 0, 0.4973]]}}, "values": {"formation_energy_eV_per_atom": -1.174, "energy_above_hull_meV_per_atom": 11, "cohesive_energy_eV_per_atom": 6.83, "band_gap_eV": 0.0, "states_at_fermi_level_per_eV_per_atom": 0.42, "unenhanced_sommerfeld_coefficient_mJ_per_K2_per_mol_of_atoms": 0.98, "density_g_per_cm3": 13.28, "volume_Å3_per_atom": 18.26, "magnetic_order": "none", "formation_energy_with_spin_orbit_eV_per_atom": -1.173, "band_gap_with_spin_orbit_eV": 0.0, "states_at_fermi_level_with_spin_orbit_per_eV_per_atom": 0.43, "dimensions_of_bonding": 3, "is_polar": true, "nearest_neighbours_Å": {"Hf–O": 2.23}, "neighbours": {"Hf1": "1 O at 2.27 Å and 12 Hf at 3.12 to 3.27 Å", "Hf2": "2 O at 2.23 Å (134° apart) and 12 Hf at 3.12 to 3.27 Å", "O": "6 Hf (4 at 2.23 and 2 at 2.27 Å) [OHf₆ octahedron]"}, "lowest_mixture_of_other_formulas": [{"formula": "Hf6O", "space_group": "P-31c", "share_of_atoms": 0.891, "formation_energy_eV_per_atom": -0.865, "structure_is_by_analogy": true}, {"formula": "HfO2", "space_group": "P2_1/c", "share_of_atoms": 0.109, "formation_energy_eV_per_atom": -3.802, "structure_is_from": "the Materials Project"}], "energy_above_that_mixture_meV_per_atom": 11}, "notes_on_the_results": {"notes": ["Another structure of this formula, one built by analogy with a form of Zr₄O, in space group R-3, lies 8 meV per atom below the crystal. That structure has a formation energy of −1.182 eV per atom and 18.2 Å³ per atom, and is listed with 15 atoms in its primitive cell. On its own mesh of k-points, that structure's gap is zero in r²SCAN.", "No lower state came from starting with parallel spins."]}, "run_times": {"relaxation_and_ground_state": ["The learned potential PET-MAD, first guess at the structure, which DFT may not use (10 atoms): 14 s on 4 vCPUs (Intel Xeon).", "r²SCAN single point, 5 runs (10 atoms): from 28 s (192 k-points, light settings) to 63 s (8×8×8 k-mesh) on 4 vCPUs (AMD EPYC), summing to 3.5 min.", "r²SCAN relaxation (10 atoms, 6×6×6 k-mesh, 5 steps): 26 s on 16 vCPUs (AMD EPYC).", "r²SCAN single point with band energies (10 atoms, 256 k-points, bands at 223 k-points): 40 s on 16 vCPUs (AMD EPYC).", "r²SCAN single point with density of states (10 atoms, 5×5×5 k-mesh, 10×10×10 k-mesh for the density of states): 19 s on 16 vCPUs (AMD EPYC).", "r²SCAN+SOC single point with density of states (10 atoms, 5×5×5 k-mesh, 10×10×10 k-mesh for the density of states): 89 s on 16 vCPUs (AMD EPYC).", "Together these used 61 vCPU-minutes."]}}